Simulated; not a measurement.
{"formula": "Mg3HgO4", "space_group": "Cmmm", "property": "band gap under pressure", "method": {"name": "r²SCAN, from cells of slightly less and more volume with the shape and atoms relaxed, at 0 K", "program": "dft", "known_error": "In our tests of r²SCAN on nine mostly stiff crystals without moments, the gap's dE/d ln V was on average 1.0 eV from the measured one and its dE/dP 7 meV per GPa, though a soft crystal's error per GPa can be many times that."}, "notes": ["The slopes leave out spin–orbit coupling, which can change them.", "The remaining notes are on the crystal's structure and ground state.", "The gap in r²SCAN is typically 20 to 30% too narrow, by our tests."], "values": {"gap_slope_with_pressure_meV_per_GPa": 17.9, "gap_slope_with_log_volume_eV": -2.75, "least_direct_gap_slope_with_log_volume_eV": -4.02, "hydrostatic_bulk_modulus_GPa": 154}, "structure": {"cell": {"a": 6.297, "b": 8.805, "c": 3.1}, "sites": [["Mg", "2a", 0, 0, 0], ["Mg", "4f", 0.25, 0.25, 0.5], ["Hg", "2b", 0.5, 0, 0], ["O", "4h", 0.2184, 0, 0.5], ["O", "4i", 0, 0.2371, 0]], "relaxed_in": "r²SCAN", "starting_structure": "a guess, made by putting other elements into a known structure and scaling its cell"}, "ground_state": {"method": "r²SCAN", "program": "dft", "energy_above_hull_meV_per_atom": 171, "band_gap_eV": 1.26, "band_gap_with_spin_orbit_eV": 1.21, "magnetic_order": "none"}, "notes_on_the_results": {"notes": ["With 2% less and more volume (steps of 0.02 in ln V), and the shape and atoms relaxed, the pressure changes by +3.21 and −2.94 GPa, which is a bulk modulus of 154 GPa. Each 1% of volume changes a by 0.33%, b by 0.31% and c by 0.36%.", "The r²SCAN gap changes by +55 meV when squeezed and by −55 meV when stretched, so dE/d ln V is −2.75 eV and dE/dP is 17.9 meV per GPa.", "The least direct gap changes by +81 meV when squeezed and by −79 meV when stretched, so its dE/d ln V is −4.02 eV and its dE/dP is 26.1 meV per GPa."]}, "run_times": {"this_property": ["r²SCAN relaxation in a fixed cell, 6 runs (8 atoms, 432 k-points): from 4 s (1 step) to 7 s (3 steps) on 16 vCPUs (AMD EPYC), summing to 33 s.", "r²SCAN single point with band energies, 3 runs (8 atoms, 120 k-points): from 7 s (bands at 73 k-points) to 7 s (bands at 64 k-points) on 4 vCPUs (AMD EPYC), summing to 21 s.", "Together these used 10 vCPU-minutes."]}}